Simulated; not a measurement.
{"formula": "Pd5AuSn3", "space_group": "P6_3/mcm", "property": "Mössbauer parameters", "of": {"nucleus": "197Au"}, "method": {"name": "r²SCAN", "program": "dft", "known_error": "Those of linear gold(I) were 11 to 38% too small, and those of square-planar gold(III) up to 1.9 mm/s off, most of all where the measured one is near zero."}, "notes": ["Spin–orbit coupling is left out, which can move the gradients at and beside Au and Sn. In our tests it moved some heavy elements' by next to nothing, and Bi's in Bi₂Se₃ by over half."], "structure": {"cell": {"a": 7.934, "c": 5.665}, "sites": [["Pd", "4d", "1/3", "2/3", 0], ["Pd", "6g", 0.3027, 0, 0.25], ["Au", "2b", 0, 0, 0], ["Sn", "6g", 0.6339, 0, 0.25]], "relaxed_in": "r²SCAN", "starting_structure": "a calculated one from the Alexandria database"}, "values": {"sites": {"Au": {"isomer_shift_mm_per_s": null, "quadrupole_splitting_mm_per_s": -1.41, "Vzz_1e21_V_per_m2": -13.3, "asymmetry": 0, "Vzz_axis": "along c (towards a neighbouring Au)"}}}, "ground_state": {"method": "r²SCAN", "program": "dft", "energy_above_hull_meV_per_atom": 22, "magnetic_order": "none"}, "notes_on_the_results": {"notes": ["The parameters are for atoms at rest. Velocities are for the γ ray of 77.3 keV. The splitting has the sign of eQVzz, for the ground level's tabulated quadrupole moment Q of +547 mb (Stone, IAEA, INDC(NDS)-0833, 2021).", "At Au the isomer shift comes out as +0.19 mm/s.", "By Löwdin's projections in the DFT code, Au's d orbitals hold 9.73 electrons, and dxy + dx²−y² − (dxz + dyz)/2 − dz² is +0.01, with z along the axis of Vzz. These counts move charge from anions to cations, so they compare only between sites with like neighbours, and to about 0.03 electron. A positive imbalance makes Vzz more positive, but uneven p orbitals, which aren't counted, often outweigh it.", "The isomer shift is against a source in Pt, from the density at the nucleus by a straight line that is fitted to the measured shifts of 12 sites. It misses those by nearly a fifth of their range, so the shift isn't given as a value."]}, "run_times": {"this_property": ["r²SCAN single point with electric field gradients (18 atoms, 704 k-points): 87 s on 4 vCPUs (Intel Xeon).", "r²SCAN single point with electric field gradients on a coarser k-mesh as a check (18 atoms, 441 k-points): 80 s on 4 vCPUs (Intel Xeon).", "r²SCAN single point (18 atoms, 441 k-points): 17 s on 16 vCPUs (AMD EPYC).", "Together these used 16 vCPU-minutes."]}}